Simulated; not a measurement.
{"formula": "MgZrPt2", "space_group": "Fm-3m", "property": "relaxed structure and formation energy", "method": {"name": "r²SCAN", "program": "our DFT code", "known_error": "On alloys and other crystals with few anions or none in our tests, it missed measured formation enthalpies by 0.05 eV per atom and volumes by 1.5% on average. Its competing phases and elements may have used any of our builds. Put on one zero, their energies agreed within 0.13 meV per atom in nine of ten, but about one magnetic run in fifty ended in another state."}, "notes": ["A learned potential took the relaxation's first steps, and DFT finished it. No distortion of lower symmetry was looked for, except any that an order of spins or orbitals brings, so the crystal may be unstable against one.", "The values with spin–orbit coupling rest on a further run, with no atom moved. All the others leave it out. In our tests on six compounds, our DFT code and VASP differed by 0.01 eV per atom on average in the coupling's effect on the formation energy.", "The hull is built from a list of measured and predicted phases of these elements, in the same method. Most of those were relaxed by a learned potential and then loosely by DFT, which in a few left the potential's cell as it was.", "In our tests the cohesive energies of 22 transition metals missed by 0.4 eV per atom on average, and a compound carries its elements' errors in proportion.", "The states at the Fermi level are averaged over about 0.1 eV.", "The formation energy is relative to hcp Mg, ω-Zr (lower in r²SCAN than its usual form) and fcc Pt.", "Our list of phases has no other structure of this formula, so none was compared.", "The relaxed crystal is itself among the listed phases, one from the Materials Project."], "structure": {"cell": {"a": 6.518}, "sites": [["Mg", "4a", 0, 0, 0], ["Zr", "4b", 0.5, 0.5, 0.5], ["Pt", "8c", 0.25, 0.25, 0.25]], "relaxed_in": "r²SCAN", "before_relaxation": {"source": "a calculated one from the Alexandria database", "space_group": "Pmmn", "origin_choice": 2, "cell": {"a": 4.807, "b": 5.906, "c": 4.894}, "sites": [["Mg", "2a", 0.25, 0.25, 0.2223], ["Zr", "2b", 0.25, 0.75, 0.1925], ["Pt", "4e", 0.25, 0.5009, 0.6988]]}}, "values": {"formation_energy_eV_per_atom": -1.034, "energy_above_hull_meV_per_atom": 26, "cohesive_energy_eV_per_atom": 5.72, "band_gap_eV": 0.0, "states_at_fermi_level_per_eV_per_atom": 0.5, "unenhanced_sommerfeld_coefficient_mJ_per_K2_per_mol_of_atoms": 1.17, "density_g_per_cm3": 12.13, "volume_Å3_per_atom": 17.3, "magnetic_order": "none", "formation_energy_with_spin_orbit_eV_per_atom": -1.006, "band_gap_with_spin_orbit_eV": 0.0, "states_at_fermi_level_with_spin_orbit_per_eV_per_atom": 0.49, "dimensions_of_bonding": 3, "is_polar": false, "nearest_neighbours_Å": {"Mg–Pt": 2.82, "Zr–Pt": 2.82}, "neighbours": {"Mg": "8 Pt at 2.82 Å and 6 Zr at 3.26 Å", "Zr": "8 Pt at 2.82 Å and 6 Mg at 3.26 Å", "Pt": "4 Zr at 2.82 Å, 4 Mg at 2.82 Å and 6 Pt at 3.26 Å"}, "lowest_mixture_of_other_formulas": [{"formula": "MgPt", "space_group": "P4/mmm", "share_of_atoms": 0.5, "formation_energy_eV_per_atom": -0.912, "structure_is_by_analogy": true}, {"formula": "ZrPt", "space_group": "Cmcm", "share_of_atoms": 0.5, "formation_energy_eV_per_atom": -1.207, "structure_is_from": "the Materials Project"}], "energy_above_that_mixture_meV_per_atom": 26}, "notes_on_the_results": {"notes": ["The crystal's relaxation began in space group Pmmn with 8 atoms in the primitive cell, and ended within 0.03 Å of the higher symmetry of space group Fm-3m.", "No lower state came from starting with parallel or opposed spins."]}, "run_times": {"relaxation_and_ground_state": ["The learned potential PET-MAD, first guess at the structure, which DFT may not use (8 atoms): 11 s on 4 vCPUs (AMD EPYC).", "Our DFT code, r²SCAN single point, 14 runs: from 6 s (4 atoms, 8×8×8 k-mesh, light settings) to 52 s (8 atoms, 240 k-points, spin-polarised, light settings) on 4 vCPUs (Intel Xeon), summing to 4.2 min.", "Our DFT code, r²SCAN single point, 4 runs (16 atoms, spin-polarised, light settings): from 9 s (128 k-points) to 14 s (120 k-points) on 16 vCPUs (AMD EPYC), summing to 46 s.", "Our DFT code, r²SCAN relaxation, 3 runs (8 atoms): from 8 s (280 k-points, 4 steps) to 13 s (280 k-points, 7 steps) on 16 vCPUs, summing to 32 s.", "Our DFT code, r²SCAN relaxation, 2 runs (4 atoms): 22 s (8×8×8 k-mesh, 6 steps) and 24 s (15×15×15 k-mesh, 4 steps) on 4 vCPUs (Intel Xeon).", "Our DFT code, r²SCAN single point with band energies (4 atoms, 9×9×9 k-mesh, bands at 108 k-points): 11 s on 4 vCPUs (Intel Xeon).", "Our DFT code, r²SCAN single point with density of states (4 atoms, 2,000 k-points): 12 s on 4 vCPUs (Intel Xeon).", "Our DFT code, r²SCAN+SOC single point with density of states (4 atoms, 2,000 k-points): 6 s on 16 vCPUs (AMD EPYC).", "Together these used 44 vCPU-minutes."]}}